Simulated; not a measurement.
{"formula": "Na4HgTl3", "space_group": "P-4m2", "property": "optical response and colour of a metal", "method": {"name": "r²SCAN", "program": "dft", "known_error": "In our tests on 21 metals, its reflectance near 633 nm missed the measured one by 4 percentage points in the median, but by 19 to 28 in copper, TiN and AuAl₂, and in an earlier test by 38 in VN."}, "notes": ["The spectrum is that of independent particles, without local fields or spin–orbit coupling. The free electrons' damping isn't calculated, but taken as 0.1 eV. The transitions between bands are smeared by 0.1 eV, and their lifetimes, which would smooth peaks and dips, are left out.", "A reflectance is a flat surface's at normal incidence, and the colour is that of its mirror reflection in daylight. They and ε are means over polarisations. The film is free-standing and has that mean ε, and the sunlight is AM1.5G. The sphere is far smaller than the wavelength, and a value for a range is a mean over photon energy. The dip is the lowest clear local minimum from 390 to 750 nm, and its place is only rough.", "The lowest plasmon is taken as the first energy at which ε₁ rises through zero with an ε₂ under 2, or under 5 if that zero is sharp. The strongest peak of energy loss can lie far higher. Over 8 eV ε₁ often grazes zero, so the plasmon can be many eV wide, and another zero could have counted. Its energy hasn't been tested against measurement."], "values": {"unscreened_plasma_energy_of_free_electrons_eV": 3.43, "least_unscreened_plasma_energy_over_polarisations_eV": 3.12, "polarisation_of_plasmon_and_onset": "across c", "lowest_plasmon_eV": 9.43, "interband_onset_eV": null, "reflectance_percent": {"450 nm": 61, "550 nm": 71, "633 nm": 72, "650 nm": 71}, "permittivity_at_633_nm": {"ε1": -17, "ε2": 31}, "dip_in_reflectance": {"wavelength_nm": 440, "reflectance_percent": 61}, "interband_ε2": {"0.5 eV": 54, "0.75 eV": 36, "1 eV": 24, "1.25 eV": 26, "1.5 eV": 33, "2 eV": 28, "3 eV": 10, "5 eV": 2.3}, "plasmonic_quality_−ε1/ε2_at_633_nm": 0.55, "colour_CIELAB": {"L*": 87, "a*": -2, "b*": 6, "C*": 7}, "sunlight_absorbed_by_an_opaque_piece_percent": 36, "daylight_through_a_10_nm_film_percent": 20, "width_of_hyperbolic_range_eV": 0.0, "absorption_of_a_small_sphere_in_water_um2_per_um3": {"400 to 700 nm": 15, "700 to 1350 nm": 4.1}, "mean_interband_ε2_from_800_to_2500_nm": 32}, "structure": {"cell": {"a": 5.209, "c": 7.513}, "sites": [["Na", "1a", 0, 0, 0], ["Na", "1c", 0.5, 0.5, 0.5], ["Na", "2g", 0, 0.5, 0.2416], ["Hg", "1b", 0.5, 0.5, 0], ["Tl", "1d", 0, 0, 0.5], ["Tl", "2g", 0, 0.5, 0.7538]], "relaxed_in": "r²SCAN", "starting_structure": "a calculated one from the Open Quantum Materials Database"}, "ground_state": {"method": "r²SCAN", "program": "dft", "energy_above_hull_meV_per_atom": 0, "magnetic_order": "none"}, "notes_on_the_results": {"notes": ["The free electrons' plasma energy is 3.43 eV (3.6 across c and 3.1 along c). The plasmon is given for light polarised across c, where the crystal conducts best. That polarisation's ε₁ first rises through zero at 0.98 eV, but with an ε₂ of 26 that is too damped to count as a plasmon. The lowest zero that is sharp, or has little loss, is the plasmon at 9.43 eV.", "Up to 8 eV, the mean ε₂ of the transitions between bands has local peaks of 56 at 0.5 eV and 42 at 1.8 eV. For light polarised across c, the ε₂ of the transitions between bands is already over 1 at 0.3 eV, the lowest energy that is looked at, so no onset is given. A clear window, in which it stays under 1 just above the plasmon, is looked for only where the plasmon lies under 5 eV.", "At 633 nm, depending on the polarisation, it reflects 71% across c and 73% along c, a contrast of 2 points.", "The absorption of a small sphere of it in water has no strong, clear peak between 0.5 and 5 eV, but rises to 215 μm² per μm³ by 5 eV. The sphere's plasmon needs ε₁ near −3.5 and a small ε₂.", "The remaining notes are on the crystal's structure and ground state.", "Spin–orbit coupling takes the ground state's density of states at the Fermi level from 0.23 to 0.28 per eV per atom."]}, "run_times": {"this_property": ["r²SCAN single point with independent-particle optics (8 atoms, 294 k-points, 147-point k-mesh for the optics, 105 bands, k·p interpolation between the k-points): 47 s on 4 vCPUs (Intel Xeon)."]}}